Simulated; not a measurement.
{"formula": "Sm3SbO7", "space_group": "Cmcm", "property": "lattice thermal conductivity", "of": {"temperature_K": 300}, "method": {"name": "the phonons' Boltzmann equation with three-phonon, four-phonon and isotope scattering, and wave-like tunnelling between branches, on forces from r²SCAN", "program": "Our DFT code, phono3py 4.13 and FourPhonon 1.3, with our own scripts for the force constants", "known_error": "In our tests near 300 K, some in PBEsol, crystals that were too anharmonic for this method or had imaginary modes came out at 0.3 to 4 times the measured value."}, "notes": ["The crystal is taken as perfectly ordered, and any mixing of its elements on one kind of site, as in a solid solution, would usually lower the conductivity, and greatly if their masses differ widely.", "An element's sites are numbered in the order in which the structure lists them.", "Wavevectors q are in the reciprocal axes of the conventional cell. After ≡ comes the shortest equivalent one.", "Our tests of these vibrations against measurement had no crystal with a partly filled 4f shell in the core.", "The values leave out spin–orbit coupling.", "The remaining notes are on the crystal's structure and ground state.", "Sm is calculated as trivalent, with its 4f electrons held in the core, so their moment and levels are left out. Its PAW file is pslibrary's, regenerated with an added f projector that was set by agreement with VASP.", "Sm's empty 4f level may really lie below the conduction band, and narrow the gap.", "The gap in r²SCAN is usually too narrow, unless a real 4f level lies inside it.", "The ground state's values with spin–orbit coupling are our DFT code's without it, plus the changes that VASP finds in r²SCAN, since our DFT code can't add it with our PAW files that hold 4f electrons in the core."], "caution": "Some of these results are doubtful; see the notes after them.", "structure": {"cell": {"a": 7.566, "b": 10.726, "c": 7.614}, "sites": [["Sm", "4a", 0, 0, 0], ["Sm", "8g", 0.2338, 0.2667, 0.25], ["Sb", "4b", 0, 0.5, 0], ["O", "4c", 0, 0.1353, 0.25], ["O", "4c", 0, 0.4362, 0.25], ["O", "4c", 0, 0.8703, 0.25], ["O", "16h", 0.1925, 0.3772, 0.5289]], "relaxed_in": "r²SCAN", "starting_structure": "a calculated one from the Materials Project"}, "values": {"conductivity_W_per_m_K": null}, "ground_state": {"method": "r²SCAN", "program": "our DFT code", "energy_above_hull_meV_per_atom": 0, "magnetic_order_without_4f_moments": "none"}, "notes_on_the_results": {"notes": ["The conductivity isn't settled, since at 300 K the calculated widths of its phonons are on average 8.7% of their frequencies, and we trust this perturbation theory only up to 8%. Without four-phonon scattering, whose calculated rates are unsure once they are so high, the mean width would be 5.8%. The fitted force constants give no imaginary phonon.", "The solution itself came to 1.68 W/(m K), as a mean over directions. That and the figures below may be far off, and count as no values. In our tests, crystals that were too anharmonic mostly came out at 0.4 to 0.9 times their measured conductivities, but CuI at 4 times. The force constants were fitted to the forces in 64 randomly displaced supercells, with Born charges found by perturbation theory in our DFT code with r²SCAN.", "By direction, the solution came to 1.08 W/(m K) along a, 1.33 along b and 2.63 along c. These values by direction aren't settled, since the mesh of phonons is too coarse for them.", "The heat capacity is 2.34 MJ/(m³ K). In displacements as large as classical thermal motion's, the cubic forces are 14% of the harmonic ones. The strongest bonds set that figure, which says little of a loosely held atom. Over all the modes, most of which carry little heat, the phonons' widths are on average 8.7% of their frequencies, and would be 5.8% without four-phonon scattering. Four-phonon collisions make 19% of the scattering of those that carry the heat.", "Half of the heat is carried by phonons below 90 cm⁻¹, and nine tenths below 417, in a spectrum that reaches 756. Half is carried by free paths of over 3.3 nm, in modes that hold 1.5% of the heat capacity. Half is carried by phonons that are faster than 2.9 km/s, and half by those that live longer than 1.2 ps. These medians follow whichever modes still carry the heat, so more scattering can raise them.", "By frequency, in steps of 100 cm⁻¹ from zero, the shares of the heat are 52, 20, 10, 8, 4 and 3%, with 5% above 600. By branch, counted from the lowest at each wavevector, the first 6 carry 3, 3, 8, 4, 32 and 1%, and the other 60 together 49%.", "These are the 8 modes with the largest shares of the heat on this mesh of 250 wavevectors, each with its number of equivalent wavevectors, its frequency, speed and lifetime, and their joint share: branch 5 at q = (0, 0, 1/5), ×2, 55 cm⁻¹, 6.0 km/s, 26 ps, 17.9%; branch 5 at q = (0, 1/5, 1/5), ×4, 68 cm⁻¹, 6.0 km/s, 9.7 ps, 10.3%; branch 3 at q = (0, 2/5, 0), ×2, 46 cm⁻¹, 3.4 km/s, 11 ps, 1.4%; branch 7 at q = (0, 0, 2/5), ×2, 104 cm⁻¹, 4.7 km/s, 4.5 ps, 1.2%; branch 2 at q = (0, 0, 1/5), ×2, 32 cm⁻¹, 3.6 km/s, 4.4 ps, 1.1%; branch 3 at q = (0, 2/5, 1/5), ×4, 49 cm⁻¹, 3.0 km/s, 5.4 ps, 1.1%; branch 1 at q = (1/5, 1/5, 0), ×4, 34 cm⁻¹, 2.7 km/s, 4.3 ps, 1.0%; branch 4 at q = (1/5, 0, 0), ×2, 50 cm⁻¹, 5.0 km/s, 2.0 ps, 1.0%. The modes nearest Γ also stand for the longer waves that the mesh misses, so their shares, and those of the lowest frequencies, depend on the mesh. The four-phonon rates are sampled at random, so the lifetime and share of a mode that is scattered mostly that way can be far off.", "It would be 75% higher without four-phonon scattering, 1% higher with one isotope of each element, and the same by relaxation times. The rise without four-phonon scattering is more than those collisions' share suggests, partly since it rests on modes with little other scattering, which are sampled coarsely. Tunnelling between modes gives 31% of it, or 0.52 W/(m K), which is left out of the shares of the heat above. Our own correction for the longest sound waves, which phono3py's mesh samples poorly, gives 11% of the conductivity. In grains of 100 nm, whose walls scatter every phonon, it is 1.44 W/(m K), or 86% as much. That includes 0.52 W/(m K) of tunnelling, which was calculated again with the walls' scattering added to the modes' widths. Of the heat in those grains, tunnelling aside, half is carried below 136 cm⁻¹ and nine tenths below 448, and the lowest three branches carry 16%. Tunnelling isn't calculated again for the mean values without four-phonon scattering and with one isotope of each element, but is held at 0.52 W/(m K).", "By the fitted force constants, the lowest optical mode at Γ is 32 cm⁻¹, moving the atoms mostly along a, with 94% of its kinetic energy on Sm (86% on Sm1); and the lowest mode of the waves that double the cell, at the zone-boundary point q = (1, 0, 0) ≡ (0, 1, 0), is 25 cm⁻¹, moving the atoms mostly along a, with 94% of its kinetic energy on Sm (90% on Sm1). Under 40 cm⁻¹ the fit can be off by tens of cm⁻¹, and can hide a weak instability. A mode can be low because its atoms are heavy, so these shares needn't show which atom is held most loosely.", "At 300 K its phonons are strongly damped. Heat then also shifts their frequencies, which is left out, and can change the value by a third or more. The 4f levels of Sm, which scatter phonons and hold heat in a real crystal, are left out.", "A separate calculation of its harmonic spectrum, by frozen waves, found no imaginary mode at its own wavevectors."]}, "run_times": {"this_property": ["Drawing of randomly displaced supercells: 2 s on 4 vCPUs (AMD EPYC).", "Our DFT code, r²SCAN single point, 56 runs: from 10 s (110 atoms, 2 k-points) to 30 s (110 atoms, 2×2×2 k-mesh) on 16 vCPUs (AMD EPYC), summing to 16 min.", "Our DFT code, r²SCAN single point, 12 runs: from 15 s to 27 s (both of those: 66 atoms, 4 k-points) on 4 vCPUs (AMD EPYC), summing to 4.2 min.", "Our DFT code, r²SCAN DFPT permittivity and Born charges with their ground state (22 atoms, 36 k-points, 144-point k-mesh for the field's response in a reduced basis): 2.2 min on 16 vCPUs (AMD EPYC).", "phono3py and FourPhonon, phonon Boltzmann transport with three-phonon scattering and randomly sampled four-phonon processes, after a fit of force constants to given forces (22 atoms, 250 three-phonon q-points): 4.9 min on 16 vCPUs (AMD EPYC).", "Together these used 6.3 vCPU-hours."]}}